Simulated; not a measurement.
{"formula": "CaIrBr6", "space_group": "C2/m", "property": "magnetic ordering temperature, exchange couplings and magnons", "method": {"name": "r²SCAN+rVV10 fit to collinear orders' energies, with a classical Monte Carlo", "program": "The DFT code and UppASD 6.0.2", "known_error": "On insulators in our tests, it came within a quarter of the measured ordering temperature for 8 of 17, and was mostly too high."}, "notes": ["These values belong to the calculated collinear order, which may well not be the real one, and another order would have others.", "The couplings are from the energies of collinear orders, with the relaxed crystal held. 16 runs were made, in cells of up to 32 atoms. The k-meshes have 24 to 48 points.", "The Curie–Weiss temperature is much rougher than an ordering temperature, and can have the wrong sign where couplings compete.", "A coupling's neighbours are the number of such pairs that an atom of its first site has, on average.", "With the same couplings, quantum spins S would have mean-field and Curie–Weiss temperatures (S + 1)/S times as large as these classical ones.", "The values leave out spin–orbit coupling.", "The remaining notes are on the crystal's structure and ground state.", "The ground state's two gaps alone don't show whether spin–orbit coupling has inverted the bands.", "Without a U, the gap in r²SCAN+rVV10 of a compound with moments on an open d shell can be several times too narrow.", "The magnetic orders were compared without spin–orbit coupling, which is strong on Ir, and can change which is lowest.", "r²SCAN+rVV10 can choose the wrong magnetic order, or give one to a crystal that really has none."], "caution": "Some of these results are doubtful; see the notes after them.", "values": {"curie_temperature_K": 11, "mean_field_temperature_K": 15, "curie_weiss_temperature_K": 15, "model_keeps_the_order": true, "magnon_bandwidth_meV": 14, "spin_wave_stiffness_meV_Å2": 51, "exchange_stiffness_pJ_per_m": 0.08, "mean_spins_with_what_they_induce_μB": {"Ir": 1.0}, "chief_couplings": [{"pair": "Ir–Ir", "distance_Å": 6.51, "neighbours": 4, "J_meV": 0.76}, {"pair": "Ir–Ir", "distance_Å": 8.13, "neighbours": 2, "J_meV": 0.22}, {"pair": "Ir–Ir", "distance_Å": 8.32, "neighbours": 4, "J_meV": 0.11}]}, "structure": {"cell": {"a": 8.134, "b": 10.172, "c": 6.939, "beta": 112.14}, "sites": [["Ca", "2a", 0, 0, 0], ["Ir", "2c", 0, 0, 0.5], ["Br", "4i", 0.2705, 0, 0.4231], ["Br", "8j", 0.1321, 0.1746, 0.7681]], "relaxed_in": "r²SCAN+rVV10", "starting_structure": "a calculated one from the Alexandria database"}, "ground_state": {"method": "r²SCAN+rVV10", "program": "dft", "energy_above_hull_meV_per_atom": 96, "magnetic_order": "ferromagnetic", "kind_of_order_is_decided_in_this_method": false}, "notes_on_the_results": {"notes": ["They are fitted to E = −Σ J e·e over pairs of unit vectors, so a positive J favours parallel spins. There are 5 couplings, out to 8.5 Å, which take in those of longer bonds. Of the couplings, 2 are too small to tell from none, and taken as none. The fit misses the energies by 0.13 meV per spin, where those energies span 3.6 meV per spin. So large a misfit could hide weak couplings that matter, so the results are rough.", "All of one atom's couplings add up to: Ir +3.91 meV.", "In the model this order is stable against every small turn, so no spiral, canting or other order lies lower.", "The magnons are from linear spin-wave theory without anisotropy. Their stiffness is the geometric mean of three principal values that run from 18 to 90 meV Å².", "The remaining notes are on the crystal's structure and ground state.", "The magnetic order is undecided, since the lowest states are too close to rank with confidence."]}, "run_times": {"this_property": ["r²SCAN+rVV10 single point, 16 runs (spin-polarised): from 7 s (16 atoms, 48 k-points) to 27 s (32 atoms, 3×3×3 k-mesh) on 16 vCPUs, summing to 4.0 min.", "UppASD, classical Heisenberg Monte Carlo temperature scan with the model's ground state and spin waves (1 spin and 5 couplings per cell, supercells of some thousands of spins): 21 s on 16 vCPUs (AMD EPYC).", "Together these used 70 vCPU-minutes."]}}